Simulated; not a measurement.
{"formula": "Nb12In3Si", "space_group": "Pmmm", "property": "electric field gradients and quadrupole couplings", "method": {"name": "r²SCAN", "program": "dft", "known_error": "In our tests on 74 crystals, 83 quadrupole couplings of various elements lay typically 10% from the measured ones, and within 25% four times in five, though small ones can be far off."}, "notes": ["The gradients are for atoms at rest. Vzz is the tensor's principal value of largest size. A coupling is the size of eQVzz/h, for the isotope's tabulated quadrupole moment Q (Stone, IAEA, INDC(NDS)-0833, 2021). A site's number counts its element's sites in the structure's order.", "Spin–orbit coupling is left out, which can move the gradients at and beside In. In our tests it moved some heavy elements' by next to nothing, and Bi's in Bi₂Se₃ by over half."], "caution": "Some of these results are doubtful; see the notes after them.", "structure": {"cell": {"a": 5.244, "b": 5.258, "c": 10.554}, "sites": [["Nb", "2i", 0.2452, 0, 0], ["Nb", "2j", 0.262, 0, 0.5], ["Nb", "2r", 0, 0.5, 0.1266], ["Nb", "2r", 0, 0.5, 0.3809], ["Nb", "4v", 0.5, 0.2584, 0.2629], ["In", "1f", 0.5, 0.5, 0], ["In", "2q", 0, 0, 0.2507], ["Si", "1h", 0.5, 0.5, 0.5]], "relaxed_in": "r²SCAN", "starting_structure": "a guess, made by putting other elements into a structure that a learned potential had relaxed, and scaling its cell"}, "values": {"sites": {"Nb1": {"Vzz_1e21_V_per_m2": 12.0, "asymmetry": 0.23, "isotope": "93Nb", "quadrupole_coupling_size_MHz": 92.9, "highest_NQR_line_MHz": 15.4}, "Nb2": {"Vzz_1e21_V_per_m2": 9.21, "asymmetry": 0.02, "isotope": "93Nb", "quadrupole_coupling_size_MHz": 71.3, "highest_NQR_line_MHz": 11.9}, "Nb3": {"Vzz_1e21_V_per_m2": 5.42, "asymmetry": 0.04, "isotope": "93Nb", "quadrupole_coupling_size_MHz": 41.9, "highest_NQR_line_MHz": 6.99}, "Nb4": {"Vzz_1e21_V_per_m2": 11.0, "asymmetry": 0.19, "isotope": "93Nb", "quadrupole_coupling_size_MHz": 84.8, "highest_NQR_line_MHz": 14.1}, "Nb5": {"Vzz_1e21_V_per_m2": 9.95, "asymmetry": 0.02, "isotope": "93Nb", "quadrupole_coupling_size_MHz": 77.0, "highest_NQR_line_MHz": 12.8}, "In1": {"Vzz_1e21_V_per_m2": 4.67, "asymmetry": 0.69, "Vzz_axis": "along c", "isotope": "115In", "quadrupole_coupling_size_MHz": 87.2, "highest_NQR_line_MHz": 14.0}, "In2": {"Vzz_1e21_V_per_m2": -0.48, "asymmetry": 0.59, "Vzz_axis": "along b", "isotope": "115In", "quadrupole_coupling_size_MHz": 8.89, "highest_NQR_line_MHz": 1.44}, "Si": {"Vzz_1e21_V_per_m2": -1.41, "asymmetry": 0.39}}}, "ground_state": {"method": "r²SCAN", "program": "dft", "energy_above_hull_meV_per_atom": 55, "magnetic_order": "none"}, "notes_on_the_results": {"notes": ["At In2, a coarser mesh of k-points changes the gradient by 12%.", "By Löwdin's projections, In1's p orbital along the axis of Vzz holds 0.82 electrons, and the two across it 0.85 each on average; In2's p orbital along the axis of Vzz holds 0.85 electrons, and the two across it 0.85 each on average. These counts move charge from anions to cations, so they compare only between sites with like neighbours, and to about 0.03 electron. In our tests an imbalance of under 0.2 electron followed the gradient poorly.", "At Nb1, Nb2, Nb3, Nb4, Nb5 and Si, a coarser mesh of k-points may change the gradient by up to a quarter, or by 0.04 × 10²¹ V/m² where it is small."]}, "run_times": {"this_property": ["r²SCAN single point with electric field gradients, 2 runs (16 atoms): 17 s (648 k-points) and 27 s (294 k-points) on 16 vCPUs.", "r²SCAN single point (16 atoms, 294 k-points): 14 s on 16 vCPUs (AMD EPYC).", "Together these used 15 vCPU-minutes."]}}